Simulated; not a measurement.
{"formula": "Te2O5", "space_group": "P2_1", "property": "large polarons", "method": {"name": "r²SCAN, by Fröhlich's model and Feynman's solution of it, from the band masses, the Born charges and the vibrations at Γ", "program": "dft", "known_error": "In our tests on six simple semiconductors and halides, the electrons' coupling lay within 20% of the value that follows from measurements in five (listed by Devreese, arXiv:cond-mat/0004497) and was half of it in CuCl (whose measured phonon we took from memory), and holes, edges of d or f bands and compounds of Pb, Bi or Po weren't tested."}, "notes": ["Spin–orbit coupling is left out. Where the edge is made of the p, d or f levels of Te, it can change a mass severalfold, and the other values change with the mass.", "Masses are in electron masses, at the polar phonons' energy from each band edge, and α is the Fröhlich coupling. The model leaves out short-range forces, which can trap a carrier whatever its α.", "Here k is in the reciprocal vectors of the cell that is given.", "The remaining notes are on the crystal's structure and ground state.", "The gap in r²SCAN is typically 20 to 30% too narrow, by our tests."], "caution": "Some of these results are doubtful; see the notes after them.", "values": {"electron_frohlich_coupling": 2.86, "electron_polaron_binding_meV": 181, "electron_polaron_mass_m_e": 2.3, "hole_frohlich_coupling": 5.0, "hole_polaron_binding_meV": 334, "hole_polaron_mass_m_e": null, "mean_longitudinal_polar_phonon_meV": 62}, "structure": {"cell": {"a": 5.411, "b": 4.73, "c": 8.028, "beta": 103.82}, "sites": [["Te", "2a", 0.1379, 0, 0.3785], ["Te", "2a", 0.2562, 0.3864, 0.0106], ["O", "2a", 0.0335, 0.6474, 0.0966], ["O", "2a", 0.1222, 0.347, 0.4884], ["O", "2a", 0.1676, 0.5795, 0.7931], ["O", "2a", 0.333, 0.2075, 0.2237], ["O", "2a", 0.4694, 0.1466, 0.9084]], "relaxed_in": "r²SCAN", "starting_structure": "a measured one from the Crystallography Open Database"}, "ground_state": {"method": "r²SCAN", "program": "dft", "energy_above_hull_meV_per_atom": 0, "magnetic_order": "none"}, "notes_on_the_results": {"notes": ["ε∞ is 4.27 and ε₀ is 14.0, and 1/ε∞ − 1/ε₀, as a mean over directions, is 0.161. The longitudinal polar modes that screen most lie between 29 and 102 meV. One mean stands for them only roughly.", "Electrons, at the zone-boundary point k = (0, 0, 0.5): the conductivity mass is 1.1, and α uses ⟨√m⟩² = 1.3. Summed over the polar modes, α is 2.86, and with a mean phonon of 61 meV the length √(ħ/2mω) is 6.9 Å. The polaron is bound by 181 meV, and its mass is 2.3. With the band's anisotropy, the coupling is taken to add to the polaron's mass as α = 3.44 would in a round band. By direction and band, the masses run from about 0.53 to 3.6 or more, so one mass stands for them only roughly.", "Holes, at a point near k = (0.42, 0, 0.08): the conductivity mass is 3.5, and α uses ⟨√m⟩² = 4.1. Summed over the polar modes, α is 5.00, and with a mean phonon of 62 meV the length √(ħ/2mω) is 3.9 Å. The polaron is bound by 334 meV, and its mass is 23. With the band's anisotropy, the coupling is taken to add to the polaron's mass as α = 5.91 would in a round band. By direction and band, the masses run from about 1.8 to 8.1 or more, so one mass stands for them only roughly. The polaron's mass counts as no value, since at so strong a coupling it rises steeply with any error in α, and the carrier may trap itself."]}, "run_times": {"this_property": ["r²SCAN DFPT Γ-point phonons, permittivity and Born charges with their ground state (14 atoms, 80 k-points, 96-point k-mesh for the field's response in a reduced basis): 4.8 min on 16 vCPUs (AMD EPYC).", "r²SCAN single point with band energies, 2 runs (14 atoms, 48 k-points): 8 s (bands at 105 k-points) and 31 s (bands at 197 k-points) on 16 vCPUs (AMD EPYC).", "r²SCAN single point with band energies, 2 runs (14 atoms, 48 k-points): 10 s (bands at 10 k-points) and 13 s (bands at 1 k-point) on 4 vCPUs (AMD EPYC).", "Together these used 90 vCPU-minutes."]}}